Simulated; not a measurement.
{"material": "amorphous Hf₀.₆Ti₀.₄O₂ on Si", "family": "amorphous insulators on silicon, germanium and other cubic channels", "design": {"channel": "Si", "host": "Hf", "guest": "Ti", "share": 0.4, "nitrogen": 0}, "what": "one periodic stack of amorphous Hf₀.₆Ti₀.₄O₂ and Si(001), with two interfaces", "formula": "Hf22Ti15O90Si88", "method": "A stack is periodic, with two abrupt interfaces on Si(001), and has no native oxide, interlayer, hydrogen or fixed charge. The insulator has just enough extra anions to take the electrons of the faces' cut bonds. The insulator was melted and quenched between the faces by the learned potential PET-MAD, with every mass set to 25 u, under restraints that keep the channel whole, its back bonds free of anions, the anions apart and the film unpolarised. Then r²SCAN relaxed it for up to about eight steps at one k-point, with the channel's inner planes held, and lined up the two sides by the potentials at their atoms. The insulator's edges are medians over 6 cells of the glass alone, which PET-MAD quenched and r²SCAN relaxed. They are from PBE0 with 1/ε∞ of exact exchange, in one snapshot of PET-MAD's zero-point and 300 K vibrations. The channel's edges are HSE06's at r²SCAN's lattice, with the valence edge raised as spin–orbit coupling raises r²SCAN's. The code is our DFT code, but for the channel's lattice and spin–orbit shift and the glass's ε∞, which are VASP's.", "check_against_measurements": {"summary": "This method failed its check, against internal photoemission from one group on 12 channels and photoemission from seven groups on silicon. Between channels, a change in the insulator's conduction edge over the channel's valence edge was 0.68 eV off (root mean square), where 0.5 was allowed and predicting no change gives 0.70. A change of insulator was 0.69 eV off for electrons, against 0.64, and 0.87 for holes, against 0.92. Without silica, both were about twice as far off as predicting no change. Against internal photoemission, the conduction edges of insulators other than silica lay 0.5 eV too low on silicon, on average, and 0.5 eV too high on germanium. Barriers for holes were 0.7 eV too high on average, and Al₂O₃'s and HfO₂'s on silicon 0.9 to 2.3 eV too high. Nine of the alloy channels weren't compared, SiGe among them. The channel's gap, which the barrier for electrons subtracts, is unchecked, as are the density, the permittivity and the bonds.", "properties": {}}, "caveats": ["The potential feels no long-range field, and it sets where the ions near the interface end up, and so the interface's dipole. Melting eight pairs again in r²SCAN moved their mean barriers by up to 0.7 eV, and the standard errors leave that out.", "A stack has a gap if r²SCAN gives it over 0.3 eV at its one k-point. The others are averaged in, and the mean is unsound if they are the majority.", "By our own rule, a cell is partly crystallised if its cations' strongest Bragg peak is over half a perfect crystal's. Glassy ones have 0.15 to 0.4 of it, and some lie between.", "The hybrid's gaps of these glasses can miss those of real films by about 2 eV either way. Silica's is 9.9 eV against a measured 8.9 (Afanas'ev and Stesmans, 2000)."], "against_photoemission": "This very pair wasn't compared. In the check's HfO₂ on Si, the insulator's conduction edge over the channel's valence edge is 0.65 eV below the median of 3 series of measurements (whose values span 0.1 eV), and the barrier for holes is 1.12 eV above the median of 6 series of measurements (whose values span 0.6 eV). In the check's Hf₀.₇Si₀.₃O₂ on Si, the insulator's conduction edge over the channel's valence edge is 0.37 eV below the median of 2 series of measurements (whose values span 0.5 eV), and the barrier for holes is 1.20 eV above the median of 2 series of measurements (whose values span 0.6 eV). In the check's Hf₀.₉Si₀.₁O₂ on Si, the insulator's conduction edge over the channel's valence edge is 0.25 eV below one group's measured value, and the barrier for holes is 0.63 eV above one group's measured value. This design may miss by another amount.", "this_stack": {"electron_barrier_ev": 0.831, "hole_barrier_ev": 3.385, "r2scan_gap_at_one_k_point_ev": 0.647}, "mean_of_all_stacks": {"electron_barrier_ev": 0.725, "hole_barrier_ev": 3.49, "percent_with_a_gap": 60.0}, "partly_crystallised": false, "strongest_bragg_peak_of_the_cations": 0.281, "mean_atom_of_the_channel_faces": {"bonds_to_insulator_anions": 2.0, "bonds_to_insulator_cations": 0.0, "bonds_along_the_face": 0.0, "share_with_under_four_bonds": 0.0}, "largest_force_left_ev_angstrom": 0.213, "quench_ps": 13.8, "structure_from_learned_potential": {"lattice_angstrom": [[10.88, 0.0, 0.0], [0.0, 10.88, 0.0], [0.0, 0.0, 29.56]], "sites_fractional": [["Si", 0.9614, 0.9788, 0.4666], ["Si", 0.2671, 0.2724, 0.466], ["Si", 0.0084, 0.5279, 0.4625], ["Si", 0.2182, 0.731, 0.4618], ["Si", 0.5307, 0.009, 0.4616], ["Si", 0.7166, 0.2337, 0.458], ["Si", 0.4802, 0.4702, 0.4562], ["Si", 0.7688, 0.7574, 0.455], ["Si", 0.1202, 0.3756, 0.4194], ["Si", 0.3707, 0.1186, 0.4207], ["Si", 0.1141, 0.8783, 0.4178], ["Si", 0.3694, 0.6251, 0.4172], ["Si", 0.6137, 0.3656, 0.4081], ["Si", 0.8708, 0.1268, 0.4173], ["Si", 0.6261, 0.871, 0.4116], ["Si", 0.8774, 0.6212, 0.4098], ["Si", 0.9993, 0.2499, 0.371], ["Si", 0.2466, 0.9983, 0.3715], ["Si", 0.0004, 0.7531, 0.3672], ["Si", 0.2461, 0.4982, 0.3701], ["Si", 0.4886, 0.2377, 0.367], ["Si", 0.752, 0.0011, 0.368], ["Si", 0.4951, 0.7464, 0.3689], ["Si", 0.7461, 0.4957, 0.3671], ["Si", 0.125, 0.125, 0.322], ["Si", 0.375, 0.375, 0.322], ["Si", 0.125, 0.625, 0.322], ["Si", 0.375, 0.875, 0.322], ["Si", 0.625, 0.125, 0.322], ["Si", 0.875, 0.375, 0.322], ["Si", 0.625, 0.625, 0.322], ["Si", 0.875, 0.875, 0.322], ["Si", 0.0, 0.0, 0.276], ["Si", 0.25, 0.25, 0.276], ["Si", 0.0, 0.5, 0.276], ["Si", 0.25, 0.75, 0.276], ["Si", 0.5, 0.0, 0.276], ["Si", 0.75, 0.25, 0.276], ["Si", 0.5, 0.5, 0.276], ["Si", 0.75, 0.75, 0.276], ["Si", 0.125, 0.375, 0.23], ["Si", 0.375, 0.125, 0.23], ["Si", 0.125, 0.875, 0.23], ["Si", 0.375, 0.625, 0.23], ["Si", 0.625, 0.375, 0.23], ["Si", 0.875, 0.125, 0.23], ["Si", 0.625, 0.875, 0.23], ["Si", 0.875, 0.625, 0.23], ["Si", 0.0, 0.25, 0.184], ["Si", 0.25, 0.0, 0.184], ["Si", 0.0, 0.75, 0.184], ["Si", 0.25, 0.5, 0.184], ["Si", 0.5, 0.25, 0.184], ["Si", 0.75, 0.0, 0.184], ["Si", 0.5, 0.75, 0.184], ["Si", 0.75, 0.5, 0.184], ["Si", 0.125, 0.125, 0.138], ["Si", 0.375, 0.375, 0.138], ["Si", 0.125, 0.625, 0.138], ["Si", 0.375, 0.875, 0.138], ["Si", 0.625, 0.125, 0.138], ["Si", 0.875, 0.375, 0.138], ["Si", 0.625, 0.625, 0.138], ["Si", 0.875, 0.875, 0.138], ["Si", 0.0025, 0.999, 0.0907], ["Si", 0.2528, 0.2482, 0.0889], ["Si", 0.9996, 0.4994, 0.0909], ["Si", 0.2549, 0.7502, 0.0922], ["Si", 0.4988, 0.0003, 0.091], ["Si", 0.7579, 0.2418, 0.0934], ["Si", 0.5023, 0.4975, 0.0912], ["Si", 0.7516, 0.7488, 0.0904], ["Si", 0.126, 0.3753, 0.0435], ["Si", 0.3779, 0.1213, 0.0407], ["Si", 0.1293, 0.8742, 0.0459], ["Si", 0.385, 0.631, 0.0454], ["Si", 0.6322, 0.3642, 0.0498], ["Si", 0.8841, 0.1257, 0.0433], ["Si", 0.6276, 0.8773, 0.0453], ["Si", 0.8747, 0.6236, 0.0432], ["Si", 0.9864, 0.2692, 0.9943], ["Si", 0.2694, 0.9708, 0.9953], ["Si", 0.0217, 0.7351, 0.0002], ["Si", 0.2302, 0.533, 0.0041], ["Si", 0.5349, 0.2272, 0.9999], ["Si", 0.7373, 0.0181, 0.0004], ["Si", 0.4917, 0.7735, 0.9959], ["Si", 0.7699, 0.466, 0.0028], ["Ti", 0.5101, 0.5422, 0.8242], ["O", 0.8418, 0.7112, 0.7622], ["O", 0.1419, 0.3834, 0.5948], ["Hf", 0.2427, 0.6413, 0.8472], ["O", 0.0626, 0.6351, 0.7319], ["O", 0.0754, 0.8478, 0.5849], ["O", 0.6258, 0.5289, 0.7823], ["O", 0.3747, 0.3755, 0.4751], ["O", 0.797, 0.1942, 0.6283], ["Ti", 0.4082, 0.8114, 0.6782], ["O", 0.1596, 0.0894, 0.8627], ["O", 0.3144, 0.188, 0.6317], ["Ti", 0.3867, 0.3881, 0.6741], ["Ti", 0.1295, 0.9162, 0.8876], ["Ti", 0.0832, 0.0368, 0.7876], ["Ti", 0.3926, 0.6432, 0.6053], ["O", 0.3738, 0.1258, 0.8236], ["O", 0.2378, 0.6448, 0.5818], ["O", 0.5063, 0.0123, 0.9074], ["Hf", 0.6516, 0.2862, 0.6115], ["Hf", 0.2554, 0.3046, 0.8238], ["O", 0.2765, 0.465, 0.8628], ["Ti", 0.9429, 0.1862, 0.6606], ["O", 0.1588, 0.7549, 0.8913], ["O", 0.4125, 0.6622, 0.8742], ["O", 0.2074, 0.7281, 0.7873], ["O", 0.5705, 0.5069, 0.4969], ["O", 0.9436, 0.1183, 0.8154], ["O", 0.1153, 0.1685, 0.6912], ["O", 0.6877, 0.4966, 0.9592], ["O", 0.8704, 0.1268, 0.7196], ["O", 0.995, 0.9195, 0.7498], ["O", 0.5252, 0.6811, 0.5687], ["Hf", 0.4006, 0.4108, 0.9138], ["O", 0.8894, 0.7912, 0.8441], ["O", 0.1173, 0.6256, 0.4764], ["O", 0.6959, 0.9685, 0.684], ["O", 0.6378, 0.6719, 0.8517], ["O", 0.2082, 0.4554, 0.6848], ["Hf", 0.2648, 0.6004, 0.7376], ["O", 0.9807, 0.0172, 0.519], ["O", 0.9782, 0.9834, 0.8981], ["O", 0.0339, 0.2131, 0.9463], ["O", 0.3757, 0.8675, 0.9894], ["O", 0.3193, 0.2592, 0.8916], ["O", 0.5329, 0.1757, 0.5838], ["O", 0.3931, 0.802, 0.7378], ["Hf", 0.2874, 0.1128, 0.7032], ["O", 0.5194, 0.9281, 0.5086], ["Ti", 0.8633, 0.9478, 0.7076], ["Hf", 0.7321, 0.8035, 0.8079], ["Hf", 0.6829, 0.0727, 0.8992], ["O", 0.7221, 0.699, 0.5043], ["O", 0.9644, 0.3397, 0.6793], ["O", 0.3024, 0.4885, 0.9597], ["O", 0.2045, 0.4402, 0.7739], ["O", 0.4446, 0.5007, 0.7132], ["Ti", 0.1591, 0.5239, 0.6248], ["O", 0.3609, 0.8305, 0.6075], ["O", 0.1523, 0.2057, 0.7774], ["O", 0.215, 0.2302, 0.5147], ["O", 0.3413, 0.9024, 0.8573], ["Ti", 0.9946, 0.1658, 0.8867], ["O", 0.0501, 0.5905, 0.8303], ["O", 0.4869, 0.2905, 0.9543], ["Hf", 0.0974, 0.335, 0.7289], ["O", 0.3449, 0.2756, 0.719], ["O", 0.7514, 0.3138, 0.5021], ["Hf", 0.6223, 0.8189, 0.5469], ["O", 0.5443, 0.8561, 0.8116], ["Hf", 0.945, 0.9675, 0.584], ["Ti", 0.2315, 0.8427, 0.5661], ["O", 0.6418, 0.1278, 0.9787], ["O", 0.0963, 0.9015, 0.8241], ["O", 0.1239, 0.6295, 0.9875], ["O", 0.2633, 0.8011, 0.5076], ["O", 0.6557, 0.2665, 0.7571], ["O", 0.6396, 0.1385, 0.8317], ["O", 0.014, 0.5846, 0.6411], ["Ti", 0.9774, 0.4372, 0.8278], ["O", 0.6258, 0.121, 0.474], ["O", 0.0681, 0.3156, 0.8562], ["O", 0.0269, 0.1402, 0.5998], ["O", 0.8297, 0.1826, 0.8934], ["O", 0.8377, 0.4526, 0.8602], ["O", 0.5454, 0.7539, 0.9455], ["Hf", 0.1857, 0.2097, 0.5806], ["O", 0.9192, 0.5057, 0.5053], ["O", 0.8597, 0.8677, 0.4717], ["O", 0.2315, 0.9945, 0.7533], ["O", 0.2674, 0.0191, 0.5676], ["Hf", 0.3398, 0.0787, 0.8898], ["O", 0.3785, 0.4794, 0.6191], ["Ti", 0.5151, 0.1979, 0.792], ["O", 0.3911, 0.9862, 0.6695], ["Hf", 0.4245, 0.0383, 0.6036], ["O", 0.4437, 0.3478, 0.8066], ["O", 0.3067, 0.6749, 0.6699], ["O", 0.3806, 0.5943, 0.7928], ["Hf", 0.7894, 0.1393, 0.781], ["O", 0.5559, 0.4568, 0.8797], ["O", 0.5771, 0.9266, 0.6016], ["Hf", 0.0164, 0.7481, 0.79], ["Ti", 0.6871, 0.8513, 0.6452], ["O", 0.759, 0.9627, 0.7719], ["O", 0.8796, 0.3728, 0.9852], ["O", 0.9802, 0.8138, 0.9567], ["Hf", 0.9045, 0.6227, 0.6953], ["O", 0.7067, 0.9042, 0.8735], ["O", 0.2317, 0.9982, 0.9414], ["O", 0.5573, 0.7472, 0.6629], ["O", 0.8042, 0.692, 0.9218], ["Hf", 0.7387, 0.4889, 0.5219], ["Hf", 0.6259, 0.4324, 0.7257], ["Hf", 0.7201, 0.5462, 0.896], ["O", 0.938, 0.9906, 0.6548], ["Hf", 0.3869, 0.9338, 0.7874], ["O", 0.7051, 0.4412, 0.5832], ["Hf", 0.5118, 0.8161, 0.8811], ["Ti", 0.8618, 0.838, 0.9099], ["O", 0.9514, 0.3792, 0.7712], ["O", 0.7864, 0.8616, 0.5837], ["O", 0.7732, 0.964, 0.95], ["O", 0.7644, 0.5079, 0.6966], ["O", 0.8333, 0.7826, 0.6746], ["O", 0.469, 0.073, 0.7517], ["O", 0.5574, 0.3353, 0.6671]]}, "structure_after_r2scan": {"lattice_angstrom": [[10.88, 0.0, 0.0], [0.0, 10.88, 0.0], [0.0, 0.0, 29.56]], "sites_fractional": [["Si", 0.9624, 0.9806, 0.4684], ["Si", 0.2679, 0.2727, 0.465], ["Si", 0.008, 0.5297, 0.462], ["Si", 0.2167, 0.7321, 0.4617], ["Si", 0.5318, 0.0146, 0.461], ["Si", 0.7175, 0.2383, 0.4567], ["Si", 0.4791, 0.4707, 0.4561], ["Si", 0.7695, 0.7609, 0.4548], ["Si", 0.1206, 0.3769, 0.4197], ["Si", 0.3708, 0.1199, 0.4204], ["Si", 0.1132, 0.8801, 0.4187], ["Si", 0.3693, 0.6269, 0.4181], ["Si", 0.6129, 0.3686, 0.4076], ["Si", 0.8733, 0.129, 0.4186], ["Si", 0.6251, 0.8729, 0.412], ["Si", 0.8772, 0.6235, 0.4099], ["Si", 0.0006, 0.2506, 0.3708], ["Si", 0.2467, 0.9984, 0.3712], ["Si", 0.0011, 0.7545, 0.3672], ["Si", 0.2468, 0.4993, 0.3702], ["Si", 0.4895, 0.2383, 0.3667], ["Si", 0.7536, 0.0022, 0.3685], ["Si", 0.4954, 0.7469, 0.369], ["Si", 0.7467, 0.497, 0.367], ["Si", 0.125, 0.125, 0.322], ["Si", 0.375, 0.375, 0.322], ["Si", 0.125, 0.625, 0.322], ["Si", 0.375, 0.875, 0.322], ["Si", 0.625, 0.125, 0.322], ["Si", 0.875, 0.375, 0.322], ["Si", 0.625, 0.625, 0.322], ["Si", 0.875, 0.875, 0.322], ["Si", 0.0, 0.0, 0.276], ["Si", 0.25, 0.25, 0.276], ["Si", 0.0, 0.5, 0.276], ["Si", 0.25, 0.75, 0.276], ["Si", 0.5, 0.0, 0.276], ["Si", 0.75, 0.25, 0.276], ["Si", 0.5, 0.5, 0.276], ["Si", 0.75, 0.75, 0.276], ["Si", 0.125, 0.375, 0.23], ["Si", 0.375, 0.125, 0.23], ["Si", 0.125, 0.875, 0.23], ["Si", 0.375, 0.625, 0.23], ["Si", 0.625, 0.375, 0.23], ["Si", 0.875, 0.125, 0.23], ["Si", 0.625, 0.875, 0.23], ["Si", 0.875, 0.625, 0.23], ["Si", 0.0, 0.25, 0.184], ["Si", 0.25, 0.0, 0.184], ["Si", 0.0, 0.75, 0.184], ["Si", 0.25, 0.5, 0.184], ["Si", 0.5, 0.25, 0.184], ["Si", 0.75, 0.0, 0.184], ["Si", 0.5, 0.75, 0.184], ["Si", 0.75, 0.5, 0.184], ["Si", 0.125, 0.125, 0.138], ["Si", 0.375, 0.375, 0.138], ["Si", 0.125, 0.625, 0.138], ["Si", 0.375, 0.875, 0.138], ["Si", 0.625, 0.125, 0.138], ["Si", 0.875, 0.375, 0.138], ["Si", 0.625, 0.625, 0.138], ["Si", 0.875, 0.875, 0.138], ["Si", 0.0023, 0.9997, 0.0915], ["Si", 0.253, 0.2491, 0.0894], ["Si", 0.9988, 0.5004, 0.0911], ["Si", 0.2536, 0.7525, 0.0929], ["Si", 0.4995, 0.0005, 0.0909], ["Si", 0.7533, 0.2464, 0.0925], ["Si", 0.5018, 0.4987, 0.0914], ["Si", 0.7515, 0.749, 0.0901], ["Si", 0.1282, 0.3782, 0.0445], ["Si", 0.3789, 0.1242, 0.0405], ["Si", 0.1283, 0.8756, 0.0461], ["Si", 0.3849, 0.6344, 0.0469], ["Si", 0.6284, 0.3704, 0.0465], ["Si", 0.8861, 0.13, 0.0449], ["Si", 0.6277, 0.8781, 0.0443], ["Si", 0.8748, 0.6242, 0.0422], ["Si", 0.9891, 0.2731, 0.9965], ["Si", 0.2707, 0.9727, 0.9974], ["Si", 0.0255, 0.7338, 0.0002], ["Si", 0.233, 0.5357, 0.006], ["Si", 0.5331, 0.2294, 0.9971], ["Si", 0.7413, 0.0233, 0.0026], ["Si", 0.4884, 0.774, 0.9965], ["Si", 0.7721, 0.4684, 0.0002], ["Ti", 0.4979, 0.5812, 0.8243], ["O", 0.8243, 0.7896, 0.7566], ["O", 0.1731, 0.3776, 0.5915], ["Hf", 0.2259, 0.6476, 0.8421], ["O", 0.0264, 0.6321, 0.729], ["O", 0.0811, 0.8537, 0.5914], ["O", 0.6122, 0.5617, 0.7813], ["O", 0.3754, 0.375, 0.4761], ["O", 0.7953, 0.2119, 0.6327], ["Ti", 0.4219, 0.8246, 0.6899], ["O", 0.1686, 0.108, 0.8621], ["O", 0.31, 0.1792, 0.6328], ["Ti", 0.3803, 0.4032, 0.6745], ["Ti", 0.1477, 0.9225, 0.886], ["Ti", 0.0861, 0.0479, 0.7915], ["Ti", 0.4216, 0.6699, 0.6091], ["O", 0.3928, 0.1407, 0.833], ["O", 0.2522, 0.6602, 0.5854], ["O", 0.5121, 0.0215, 0.912], ["Hf", 0.6467, 0.2978, 0.6159], ["Hf", 0.2431, 0.3115, 0.829], ["O", 0.2786, 0.4829, 0.8647], ["Ti", 0.9402, 0.19, 0.663], ["O", 0.1639, 0.7614, 0.8908], ["O", 0.4001, 0.7, 0.8633], ["O", 0.1872, 0.7337, 0.7808], ["O", 0.5708, 0.509, 0.4964], ["O", 0.9519, 0.1248, 0.8198], ["O", 0.1073, 0.1647, 0.6947], ["O", 0.6966, 0.4991, 0.9543], ["O", 0.8629, 0.1465, 0.7222], ["O", 0.9984, 0.9434, 0.7514], ["O", 0.5381, 0.6887, 0.5676], ["Hf", 0.4008, 0.4194, 0.9139], ["O", 0.8866, 0.807, 0.8421], ["O", 0.1171, 0.6265, 0.4772], ["O", 0.6895, 0.9281, 0.6927], ["O", 0.6307, 0.7053, 0.851], ["O", 0.1982, 0.4751, 0.6828], ["Hf", 0.2423, 0.6033, 0.7363], ["O", 0.9835, 0.0147, 0.522], ["O", 0.9952, 0.992, 0.9], ["O", 0.0447, 0.218, 0.9492], ["O", 0.3733, 0.8676, 0.9867], ["O", 0.3003, 0.2775, 0.8953], ["O", 0.5374, 0.1774, 0.5895], ["O", 0.4412, 0.8372, 0.7481], ["Hf", 0.2884, 0.1198, 0.7042], ["O", 0.5224, 0.9392, 0.5097], ["Ti", 0.8459, 0.9693, 0.7188], ["Hf", 0.7263, 0.8508, 0.8106], ["Hf", 0.6874, 0.0967, 0.9029], ["O", 0.7232, 0.7008, 0.504], ["O", 0.9687, 0.3533, 0.6805], ["O", 0.3151, 0.4886, 0.9634], ["O", 0.1752, 0.4483, 0.7785], ["O", 0.4313, 0.512, 0.7148], ["Ti", 0.1771, 0.5243, 0.6172], ["O", 0.369, 0.8393, 0.6076], ["O", 0.1572, 0.2116, 0.7798], ["O", 0.2138, 0.2244, 0.513], ["O", 0.3336, 0.9302, 0.8642], ["Ti", 0.0041, 0.1707, 0.8905], ["O", 0.0341, 0.6055, 0.8279], ["O", 0.4887, 0.273, 0.9462], ["Hf", 0.1028, 0.3349, 0.7284], ["O", 0.3044, 0.2966, 0.7162], ["O", 0.7521, 0.3184, 0.5011], ["Hf", 0.6338, 0.8316, 0.5449], ["O", 0.5464, 0.91, 0.8215], ["Hf", 0.9472, 0.9682, 0.5879], ["Ti", 0.2329, 0.8387, 0.5677], ["O", 0.6482, 0.1346, 0.98], ["O", 0.1005, 0.9054, 0.8249], ["O", 0.1281, 0.6293, 0.9858], ["O", 0.259, 0.8028, 0.5083], ["O", 0.6529, 0.2957, 0.7613], ["O", 0.6511, 0.1786, 0.8381], ["O", 0.0215, 0.5699, 0.6256], ["Ti", 0.9718, 0.4466, 0.8267], ["O", 0.6267, 0.1264, 0.4735], ["O", 0.0629, 0.3343, 0.8588], ["O", 0.0269, 0.1414, 0.6042], ["O", 0.8414, 0.1947, 0.8973], ["O", 0.8291, 0.4704, 0.8565], ["O", 0.5379, 0.7468, 0.9452], ["Hf", 0.1882, 0.197, 0.5789], ["O", 0.919, 0.5066, 0.505], ["O", 0.8561, 0.8735, 0.4732], ["O", 0.2374, 0.001, 0.7552], ["O", 0.2738, 0.0193, 0.5679], ["Hf", 0.3484, 0.101, 0.8992], ["O", 0.381, 0.5049, 0.6238], ["Ti", 0.5184, 0.2238, 0.7977], ["O", 0.3997, 0.9916, 0.6731], ["Hf", 0.4293, 0.0347, 0.6057], ["O", 0.4298, 0.3607, 0.8074], ["O", 0.2969, 0.7167, 0.6849], ["O", 0.3622, 0.5996, 0.7898], ["Hf", 0.8052, 0.1937, 0.7862], ["O", 0.5445, 0.4905, 0.8779], ["O", 0.5857, 0.9245, 0.6037], ["Hf", 0.997, 0.7665, 0.7859], ["Ti", 0.693, 0.8318, 0.6454], ["O", 0.7557, 0.0144, 0.777], ["O", 0.8815, 0.3733, 0.9843], ["O", 0.983, 0.8117, 0.9563], ["Hf", 0.9124, 0.5842, 0.6788], ["O", 0.7238, 0.9364, 0.8755], ["O", 0.2323, 0.0111, 0.9443], ["O", 0.5431, 0.732, 0.6584], ["O", 0.7963, 0.7128, 0.9202], ["Hf", 0.7382, 0.4912, 0.5217], ["Hf", 0.6142, 0.4517, 0.7278], ["Hf", 0.7154, 0.5698, 0.8935], ["O", 0.9107, 0.9939, 0.6595], ["Hf", 0.39, 0.9711, 0.7936], ["O", 0.7007, 0.4456, 0.5839], ["Hf", 0.5071, 0.8366, 0.8849], ["Ti", 0.8689, 0.8553, 0.9113], ["O", 0.9322, 0.3517, 0.7759], ["O", 0.7922, 0.8665, 0.5815], ["O", 0.7839, 0.975, 0.9524], ["O", 0.7567, 0.4977, 0.6949], ["O", 0.8215, 0.7314, 0.6593], ["O", 0.4545, 0.1145, 0.7537], ["O", 0.5452, 0.3426, 0.6712]]}, "definitions": "The barrier for holes is the channel's valence edge less the insulator's, and that for electrons is the insulator's conduction edge less the channel's. By our own rule, the glass's valence edge passes over one filled level for every 20 anions, which in oxides usually puts it 0.2 to 0.7 eV under the highest, and with nitrogen can put it further. Its conduction edge passes over up to as many empty levels that are spread over fewer than ten atoms.", "run_times": ["r²SCAN and HSE06 on the channel's crystal in our DFT code (8 atoms): 26 s on 16 vCPUs (Intel Xeon).", "melt, quench and vibrations of the glass with PET-MAD, 6 runs (105 atoms): 1,919 to 3,175 s each on 4 vCPUs (AMD EPYC).", "r²SCAN relaxation of the glass in our DFT code, 6 runs (105 atoms): 136 to 359 s each on 16 vCPUs (AMD EPYC).", "levels of the glass in our DFT code, once with HSE06 and twice with dielectric-dependent PBE0, 6 runs (105 atoms): 445 to 846 s each on 16 vCPUs (AMD EPYC, Intel Xeon).", "melt and quench of the insulator on the channel with PET-MAD, 10 runs (215 atoms): 458 to 1,498 s each on 16 vCPUs (AMD EPYC, Intel Xeon).", "r²SCAN relaxation of the stack in our DFT code, 10 runs (215 atoms): 150 to 654 s each on 16 vCPUs (AMD EPYC, Intel Xeon)."]}